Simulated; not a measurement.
{"formula": "MnZn6Al", "space_group": "P4/mmm", "property": "orbital make-up of the electronic states", "method": {"name": "r²SCAN, with Löwdin's projections of the states", "program": "our DFT code", "known_error": "In our tests on 61 crystals, our DFT code and VASP agreed within 0.05 eV on a centre and 1 point on a share nine times in ten, but another choice of orbitals often changes a share by 10 to 60% of itself, and typically moves a centre by 0.1 eV, or by 0.3 for an early metal's d and 0.7 for a metal's p."}, "notes": ["Our DFT code projects the states on free atoms' orbitals, made orthogonal by Löwdin's method, and our own script averages over energy, so counts and shares are approximate.", "A shell's centre is the mean energy of the middle 80% of its filled states, over all its element's atoms, and its marks are the means around their 10% and 90% points. Its count includes its share of the bonds, so a formally empty shell has one too.", "In our tests against measurement (in arXiv:1505.05245 and arXiv:2007.11150), r²SCAN put the d states of Zn and Cd 1.6 to 3.2 eV too high.", "Energies are from the Fermi level, and states are counted down to −12 eV, or −17 for Zn 3d and Al 3p. A shell may have gaps between its marks, so its centre is a mean and needn't be a level. Weight in a distant band can pull a mark far out, and the centre too.", "Densities of states are of both spins, and are converged to about 5%, except beside narrow peaks and in dips. Those at the Fermi level are averaged over about 0.1 eV, so beside a steep edge they take in its tail.", "The remaining notes are on the crystal's structure and ground state.", "r²SCAN can give a metal moments that are too large, or that the real one lacks, and can choose the wrong order."], "caution": "Some of these results are doubtful; see the notes after them.", "structure": {"cell": {"a": 5.459, "c": 3.863}, "sites": [["Mn", "1a", 0, 0, 0], ["Zn", "2f", 0, 0.5, 0], ["Zn", "4k", 0.2462, 0.2462, 0.5], ["Al", "1c", 0.5, 0.5, 0]], "relaxed_in": "r²SCAN", "starting_structure": "a calculated one from the Alexandria database"}, "values": {"filled_shells": {"Mn 3d": {"electrons_per_atom": 5.8, "centre_eV": -3.06, "lower_mark_eV": -4.6, "upper_mark_eV": -1.1}, "Zn 3d": {"electrons_per_atom": 10.0, "centre_eV": -7.87, "lower_mark_eV": -8.4, "upper_mark_eV": -7.3}, "Al 3p": {"electrons_per_atom": 3.4, "centre_eV": -4.4, "lower_mark_eV": -8.6, "upper_mark_eV": -1.1}}, "states_at_the_fermi_level_per_eV_per_atom": 0.3, "mean_states_per_eV_per_atom_in_ranges_from_the_fermi_level": {"−1.5 to 0 eV": 0.34, "−0.3 to 0 eV": 0.31, "0 to 0.3 eV": 0.34, "0 to 1.5 eV": 0.39}, "shares_at_the_fermi_level_percent": {"Mn 3d": 21, "Al 3p": 8, "Zn 3d": 2, "the rest": 69}, "states_at_the_fermi_level_per_eV_per_atom_of_its_element": {"Mn 3d": 0.5, "Zn 3d": 0.01, "Al 3p": 0.2}}, "ground_state": {"method": "r²SCAN", "program": "our DFT code", "energy_above_hull_meV_per_atom": 72, "magnetic_order": "antiferromagnetic"}, "notes_on_the_results": {"notes": ["Within 1.5 eV of the Fermi level the density of states, per eV and atom and averaged over about 0.1 eV, is highest (0.44) at +1.30 eV. Within 1.5 eV of the Fermi level it is lowest (0.30) at −1.35 eV.", "The rest of the states lies in shells that aren't named, such as most elements' outer s, or in no orbital, as between the atoms. At the Fermi level it is so large that the named shells are a poor description. Most metals' empty p shells aren't projected on, so their neighbours' counts and shares take in part of that weight.", "The remaining notes are on the crystal's structure and ground state.", "In its magnetic order, a distortion strains the crystal by up to 1.3%, which is averaged out in the structure that is given."]}, "run_times": {"this_property": ["Our DFT code, r²SCAN single point with density of states (16 atoms, 252 k-points, 1,452-point k-mesh for the density of states, spin-polarised): 68 s on 16 vCPUs (Intel Xeon)."]}}